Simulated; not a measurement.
{"formula": "Mg2Si2As3P", "space_group": "C2", "property": "point defect", "of": {"defect": "Mg vacancy"}, "method": {"name": "DD-RSH-CAM supercell at one k-point, with the atoms held where r²SCAN left them after a search in PBEsol, and corrected for its size", "program": "VASP 6.6.1, with our DFT code for the band gap and the permittivities, and pydefect 0.10.1 for the correction"}, "notes": ["Charges from +2 to −2 were calculated, in a supercell of 48 atoms whose images lie 10.7 Å apart. There, at one mean-value k-point, away from Γ, VASP relaxed 34 defect structures with PBEsol, and then, with r²SCAN, the best at each charge that the defect held. A relaxation stops, often at its first step in the second functional, once it is predicted to gain under 4 meV more in the first or 8 meV in the second, and that gain is counted. One that runs out of steps may have up to 50 meV left. The size correction (after Kumagai and Oba) uses a static permittivity of 10.6 to 10.9 by axis.", "The remaining notes are on the crystal's structure and ground state.", "The gap in r²SCAN is typically 20 to 30% too narrow, by our tests."], "caution": "Some of these results are doubtful; see the notes after them.", "values": {"host_band_gap_eV": 1.96, "stable_charges": [2, 1, 0, -1, -2], "further_charges_may_be_stable": true, "transition_levels": [{"charges": "+2/+1", "above_valence_band_eV": 0.23, "below_conduction_band_eV": 1.73}, {"charges": "+1/0", "above_valence_band_eV": 0.35, "below_conduction_band_eV": 1.61}, {"charges": "0/-1", "above_valence_band_eV": 0.47, "below_conduction_band_eV": 1.5}, {"charges": "-1/-2", "above_valence_band_eV": 0.93, "below_conduction_band_eV": 1.03}]}, "structure": {"cell": {"a": 12.021, "b": 5.885, "c": 5.848, "beta": 118.53}, "sites": [["Mg", "4c", 0.1212, 0, 0.8647], ["Si", "4c", 0.123, 0.4879, 0.3784], ["As", "2a", 0, 0.7034, 0], ["As", "4c", 0.2501, 0.7409, 0.7149], ["P", "2b", 0, 0.2853, 0.5]], "relaxed_in": "r²SCAN", "starting_structure": "a calculated one from the Open Quantum Materials Database"}, "ground_state": {"method": "r²SCAN", "program": "our DFT code", "energy_above_hull_meV_per_atom": 2, "magnetic_order": "none"}, "notes_on_the_results": {"notes": ["VASP then ran DD-RSH-CAM on five of the defect's structures and on the perfect cell, with the atoms held. Those are the states that were stable in r²SCAN or might become so, and the hybrid hasn't tested any other charge. The valence-band top is the perfect cell's highest level, moved by r²SCAN's step from its k-point to the true top, and the gap of 2.0 eV is DD-RSH-CAM's by our DFT code. DD-RSH-CAM's share of exact exchange falls from 100% at short range to 12% at long range, which is the inverse of the crystal's electronic permittivity, and is half way between at 0.4 Å.", "As the Fermi level rises through the gap, the defect's charge goes from +2 to +1, then 0, then −1, then −2. (+2/+1) lies 0.23 eV above the valence-band top and 1.73 eV below the conduction-band bottom. (+1/0) lies 0.35 eV above the valence-band top and 1.61 eV below the conduction-band bottom. (0/−1) lies 0.47 eV above the valence-band top and 1.50 eV below the conduction-band bottom. (−1/−2) lies 0.93 eV above the valence-band top and 1.03 eV below the conduction-band bottom.", "Counting from the valence-band top, the study from r²SCAN's energies, in HSE06's gap of 1.8 eV, has (+2/0) at 0.20 eV; (0/−1) at 0.52 eV; (−1/−2) at 0.64 eV. That puts (+2/0) 1.63 eV, (0/−1) 1.31 eV and (−1/−2) 1.19 eV below HSE06's conduction-band bottom.", "At a charge of −2, its nearest P (at first 2.55 Å away) moves about 0.15 Å inwards, and its 3 nearest As (at first 2.61 Å away) move about 0.2 Å inwards. At a charge of −1, with one unpaired electron and 62% of the atoms' spin on two As, its nearest P (at first 2.55 Å away) moves about 0.15 Å inwards, and its 3 nearest As (at first 2.61 Å away) move about 0.2 Å inwards. At a charge of 0, one As atom nearby moves 1.1 Å towards the site, and then has 1 Si at 2.41 Å, 1 As at 2.54 Å and 1 Mg at 2.65 Å. At a charge of +1, with one unpaired electron and 53% of the atoms' spin on one P, one As atom nearby moves 1.1 Å towards the site, and then has 1 Si at 2.43 Å, 1 As at 2.54 Å and 1 Mg at 2.68 Å. At a charge of +2, one As atom nearby moves 2.5 Å, into the empty site, and then has 2 As at 2.49 to 2.60 Å and 1 P at 2.50 Å.", "At a charge of +2 at least one starting structure didn't settle, or rearranged the whole cell, and is left out. At a charge of 0 or above, the vacancy's holes can bond the anions around it in many ways. So further starting structures brought those anions together, or moved one towards the empty site. The most promising new structures, if any, were also relaxed in r²SCAN, and count where it finds them clearly lower. A still lower one isn't ruled out. That near the valence-band top, and at so high a charge, (+2/+1) may not lie in the gap at all, given the error of the correction for the cell's size.", "At a charge of +2 it has in effect become As on Mg's site beside a vacancy of As. No barrier to that change was calculated, so a plain vacancy may persist, with other levels. Only the nearest neighbours are listed, so longer bonds may be left out.", "The study in r²SCAN has these doubts, which the hybrid hasn't tested. With the Fermi level at the valence-band top, Si on Mg's site and a distant vacancy of Si together cost 1.3 eV less, so there this vacancy may turn into such a pair.", "The charges +1 and 0 are stable by 0.06 eV at most, which is within this method's error, so they may not all be stable."], "on_the_method": {"known_error": "This sort of defect wasn't checked systematically, but donors' levels deeper than 0.1 eV were 0.4 eV from measured ones on average, and anion vacancies' 0.2 eV."}}, "run_times": {"this_property": ["Our DFT code, r²SCAN DFPT permittivity and Born charges with their ground state (8 atoms, 75 k-points, further k-points of its own for the field's response): 29 s on 16 vCPUs (AMD EPYC).", "Our DFT code, RPA@r²SCAN dielectric matrix at one q-point with its ground state (8 atoms, 4 k-points, 758 empty bands, 150 eV screening cutoff): 17 s on 16 vCPUs (AMD EPYC).", "Our DFT code, DD-RSH-CAM single point (8 atoms, 60 k-points): 63 s on 16 vCPUs (AMD EPYC).", "Our DFT code, DD-RSH-CAM's screened stand-in single point with band energies (8 atoms, 60 k-points, bands at 4 k-points): 76 s on 16 vCPUs (AMD EPYC).", "Our DFT code, r²SCAN single point (8 atoms, 60 k-points): 12 s on 4 vCPUs (Intel Xeon Platinum 8259CL).", "Our DFT code, HSE06 single point with band energies (8 atoms, 60 k-points, bands at 4 k-points): 65 s on 16 vCPUs (AMD EPYC).", "Our DFT code, r²SCAN single point with band energies (8 atoms, 5×5×5 k-mesh, bands at 4 k-points): 11 s on 4 vCPUs (AMD EPYC).", "Our DFT code, r²SCAN DFPT Γ-point phonons, permittivity and Born charges with their ground state (8 atoms, 75 k-points, further k-points of its own for the field's response): 75 s on 4 vCPUs (Intel Xeon 6975P-C).", "pydefect, finite-size charge corrections, 32 runs: 2 to 3 s each on 4 vCPUs, summing to 69 s.", "Its runs, timed or not, include those on the perfect crystal, and the semilocal search for the defect's structures."]}}